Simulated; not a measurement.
{"formula": "NaBC4O8", "space_group": "Cmcm", "property": "effective masses", "method": {"name": "r²SCAN without spin–orbit coupling or phonons, as the bare bands' conductivity masses, averaged over each edge's carriers at 300 K", "program": "The DFT code and BoltzTraP2 26.3.1"}, "notes": ["A carrier's mass is the harmonic mean over directions.", "The distance to the next band is the least at one k-point, among the states within 0.1 eV of the edge.", "Coordinates of k are in the reciprocal axes of the conventional cell.", "The remaining notes are on the crystal's structure and ground state.", "The gap in r²SCAN is typically 20 to 30% too narrow, by our tests."], "caution": "Some of these results are doubtful; see the notes after them.", "values": {"electron_mass_mₑ": 5.3, "electron_masses_by_direction_mₑ": {"along a": 4.4, "along b": 4.9, "along c": 7.5}, "electron_density_of_states_mass_mₑ": 6.7, "effective_density_of_conduction_states_at_300_K_per_cm3": 4.4e+20, "conduction_bottom_at": "near k = (0, 0, 0.42)", "distance_to_the_next_conduction_band_eV": 0.0, "hole_mass_mₑ": 11, "hole_masses_by_direction_mₑ": {"along c": 6.7, "along a": 16, "along b": 18}, "hole_density_of_states_mass_mₑ": 13, "effective_density_of_valence_states_at_300_K_per_cm3": 1.2e+21, "valence_top_at": "near k = (0, 0.4, 0)", "distance_to_the_next_valence_band_eV": 0.0}, "structure": {"cell": {"a": 8.075, "b": 10.301, "c": 7.795}, "sites": [["Na", "4c", 0, 0.068, 0.25], ["B", "4c", 0, 0.5671, 0.25], ["C", "8f", 0, 0.2247, 0.652], ["C", "8g", 0.0948, 0.3587, 0.25], ["O", "8f", 0, 0.1288, 0.5632], ["O", "8f", 0, 0.3465, 0.5997], ["O", "8g", 0.1458, 0.48, 0.25], ["O", "8g", 0.1793, 0.2621, 0.25]], "relaxed_in": "r²SCAN", "starting_structure": "a measured one from the Crystallography Open Database"}, "ground_state": {"method": "r²SCAN", "program": "dft", "energy_above_hull_meV_per_atom": 82, "magnetic_order": "none"}, "notes_on_the_results": {"on_the_method": {"known_error": "We have no test on bands as narrow as its electrons' and holes', whose masses depend strongly on the functional, and whose real carriers often hop as small polarons."}}, "run_times": {"this_property": ["r²SCAN single point with band energies, 5 runs (28 atoms, 32 k-points): from 8 s (bands at 36 k-points) to 32 s (bands at 320 k-points) on 16 vCPUs (AMD EPYC), summing to 1.8 min.", "r²SCAN single point with band energies (28 atoms, 32 k-points, bands at 2 k-points): 12 s on 4 vCPUs (AMD EPYC).", "BoltzTraP2, band interpolation and Boltzmann transport (28 atoms, 8 bands, 454 irreducible k-points): 9 s on 4 vCPUs (AMD EPYC).", "Together these used 30 vCPU-minutes."]}}